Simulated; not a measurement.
{"material": "WTe₂ on MoS₂", "family": "stacked monolayers of transition-metal dichalcogenides", "design": {"first": "MoS2", "second": "WTe2"}, "what": "The band offsets of one monolayer on another. The barrier for an electron is the second sheet's conduction edge less the first's, and for a hole the first's valence edge less the second's. Where a sheet's two faces are of different elements, the one named last faces the other sheet. A polar sheet's free structure may be given either way up. No sheet's stability was tested. Structures are Cartesian, in Å.", "method": "Each free sheet is relaxed in r²SCAN+rVV10 within its structure type, after a rough relaxation in PBEsol. Its band edges against the vacuum are HSE06's, with r²SCAN's shift by spin–orbit coupling. A slightly strained common cell, relaxed in r²SCAN+rVV10, adds the dipole that joining makes. It stands for a twisted or incommensurate stack, on which the spacing and binding depend. The sheets' mixing of states and screening of each other are left out, as are excitons, and an alloy is one ordered cell. All is in VASP, without spin polarisation.", "check_against_measurements": {"summary": "Five measured barriers for electrons, all between dichalcogenides of Mo, W or Pt, were missed by 0.07 eV on average, and the difference between two that share a sheet by 0.13 eV, against 0.29 for predicting no change. Three are differences of excitons' energies that neglect their binding, so are probably too small (Baranowski 2017, Catanzaro 2023, Zhao 2024), one is converted from a valence offset (Li 2021, with Goryca 2019's gaps), and the only one from tunnelling spectra was missed by 0.26 eV (Zhang 2025). No polar sheet, no sheet of Zr, Hf or Pd, and no gap or binding energy was checked.", "properties": {"barrier for electrons": {"bar": "missed, with only five measured junctions and four independent changes, where it asks for six of each (their error in a change was 0.13 eV, against 0.29 for predicting none)", "least_change_taken_as_resolved": "0.3 eV"}}, "failed": {"barrier for holes": "an error in a change of 1.12 eV, against a bar of 0.35 and 1.07 for predicting no change, mostly through three doubtful measurements among nine"}}, "warnings": ["This is the prismatic form of WTe₂. The monolayer that is grown has the distorted 1T′ structure instead, with a far smaller gap (Tang et al., arXiv:1703.03151)."], "first": {"name": "MoS2", "formula": "MoS2", "structure_type": "trigonal prisms, like MoS₂", "edges_against_the_facing_vacuum_eV": {"r2SCAN": {"valence": -6.111, "conduction": -4.344}, "HSE06": {"valence": -6.361, "conduction": -4.207}, "HSE06_with_spin_orbit_shift": {"valence": -6.286, "conduction": -4.212}}, "edges_in_this_cell's_zone": ["K", "K"], "gap_eV": 2.074, "least_direct_gap_eV": 2.074, "vacuum_rise_from_far_to_facing_side_eV": 0.0, "before_relaxing": {"symbols": ["S", "Mo", "S"], "cell": [[3.1571, 0.0, 0.0], [-1.57855, 2.734129, 0.0], [0.0, 0.0, 17.153204]], "positions": [[-0.0, 1.822753, 7.0], [0.0, 0.0, 8.576602], [-0.0, 1.822753, 10.153204]]}, "relaxed": {"symbols": ["S", "Mo", "S"], "cell": [[3.174149, 0.0, 0.0], [-1.587075, 2.748894, 0.0], [0.0, 0.0, 17.111484]], "positions": [[-0.0, 1.832596, 7.0], [-0.0, 0.0, 8.555742], [-0.0, 1.832596, 10.111484]]}}, "second": {"name": "WTe2", "formula": "WTe2", "structure_type": "trigonal prisms, like MoS₂", "edges_against_the_facing_vacuum_eV": {"r2SCAN": {"valence": -4.834, "conduction": -3.668}, "HSE06": {"valence": -4.999, "conduction": -3.532}, "HSE06_with_spin_orbit_shift": {"valence": -4.718, "conduction": -3.578}}, "edges_in_this_cell's_zone": ["K", "K"], "gap_eV": 1.139, "least_direct_gap_eV": 1.139, "vacuum_rise_from_far_to_facing_side_eV": -0.0, "before_relaxing": {"symbols": ["Te", "W", "Te"], "cell": [[3.6025, 0.0, 0.0], [-1.80125, 3.119857, 0.0], [0.0, 0.0, 17.598054]], "positions": [[-0.0, 2.079904, 7.0], [0.0, 0.0, 8.799027], [-0.0, 2.079904, 10.598054]]}, "relaxed": {"symbols": ["Te", "W", "Te"], "cell": [[3.541878, 0.0, 0.0], [-1.770939, 3.067357, 0.0], [0.0, 0.0, 17.598324]], "positions": [[-0.0, 2.044904, 7.0], [-0.0, 0.0, 8.799162], [-0.0, 2.044904, 10.598324]]}}, "alignment": "type II, with electrons in MoS₂ and holes in WTe₂, 0.62 eV apart", "barriers_from_first_into_second_eV": {"electron": 0.517, "hole": -1.452}, "stack": {"principal_strains": [[-0.0079, -0.0079], [0.0081, 0.0081]], "spacing_A": 3.637, "rigid_binding_meV_per_A2": 17.69, "rise_of_second_sheet_by_the_dipole_eV": -0.116, "before_relaxing": {"symbols": ["S", "Mo", "S", "S", "Mo", "S", "S", "Mo", "S", "S", "Mo", "S", "S", "Mo", "S", "S", "Mo", "S", "S", "Mo", "S", "S", "Mo", "S", "S", "Mo", "S", "Te", "W", "Te", "Te", "W", "Te", "Te", "W", "Te", "Te", "W", "Te", "Te", "W", "Te", "Te", "W", "Te", "Te", "W", "Te"], "cell": [[9.446992, 0.0, 0.0], [-4.723496, 8.181336, 0.0], [0.0, 0.0, 24.201808]], "positions": [[0.0, 1.818075, 7.0], [0.0, 0.0, 8.555742], [0.0, 1.818075, 10.111484], [-1.574498, 4.545187, 7.0], [-1.574499, 2.727112, 8.555742], [-1.574498, 4.545187, 10.111484], [-3.148997, 7.272299, 7.0], [-3.148997, 5.454224, 8.555742], [-3.148997, 7.272299, 10.111484], [3.148997, 1.818075, 7.0], [3.148997, 0.0, 8.555742], [3.148997, 1.818075, 10.111484], [1.574499, 4.545187, 7.0], [1.574499, 2.727112, 8.555742], [1.574499, 4.545187, 10.111484], [0.0, 7.272299, 7.0], [-0.0, 5.454224, 8.555742], [0.0, 7.272299, 10.111484], [6.297995, 1.818075, 7.0], [6.297994, 0.0, 8.555742], [6.297995, 1.818075, 10.111484], [4.723496, 4.545187, 7.0], [4.723496, 2.727112, 8.555742], [4.723496, 4.545187, 10.111484], [3.148997, 7.272299, 7.0], [3.148997, 5.454224, 8.555742], [3.148997, 7.272299, 10.111484], [5.033496, 2.897113, 17.201808], [5.708281, 4.845049, 15.402646], [5.033496, 2.897113, 13.603484], [0.984785, 7.572162, 17.201808], [6.383066, 1.338762, 15.402646], [0.984785, 7.572162, 13.603484], [1.65957, 4.065875, 17.201808], [2.334355, 6.013811, 15.402646], [1.65957, 4.065875, 13.603484], [2.334356, 0.559588, 17.201808], [3.00914, 2.507525, 15.402646], [2.334356, 0.559588, 13.603484], [-1.714355, 5.234637, 17.201808], [-1.03957, 7.182574, 15.402646], [-1.714355, 5.234637, 13.603484], [8.407422, 1.72835, 17.201808], [-0.364785, 3.676287, 15.402646], [8.407422, 1.72835, 13.603484], [4.358711, 6.403399, 17.201808], [0.31, 0.17, 15.402646], [4.358711, 6.403399, 13.603484]]}, "relaxed": {"symbols": ["S", "Mo", "S", "S", "Mo", "S", "S", "Mo", "S", "S", "Mo", "S", "S", "Mo", "S", "S", "Mo", "S", "S", "Mo", "S", "S", "Mo", "S", "S", "Mo", "S", "Te", "W", "Te", "Te", "W", "Te", "Te", "W", "Te", "Te", "W", "Te", "Te", "W", "Te", "Te", "W", "Te", "Te", "W", "Te"], "cell": [[9.446992, 0.0, 0.0], [-4.723496, 8.181336, 0.0], [0.0, 0.0, 24.347955]], "positions": [[0.000132, 1.81821, 7.000692], [2.8e-05, -0.000275, 8.566761], [0.003049, 1.819398, 10.128488], [-1.574962, 4.544822, 7.000243], [7.873008, 2.725713, 8.564936], [-1.573671, 4.541236, 10.125703], [-3.148914, 7.272153, 7.001151], [-3.148874, 5.453969, 8.56598], [-3.148519, 7.27118, 10.132674], [3.149131, 1.81834, 7.002457], [3.147915, 0.000548, 8.566157], [3.150511, 1.820562, 10.133261], [1.574958, 4.545135, 7.0], [1.575189, 2.727813, 8.56463], [1.573972, 4.54791, 10.123382], [-0.000313, 7.272803, 7.000673], [-0.000717, 5.454272, 8.563078], [-0.003647, 7.271869, 10.129265], [6.297849, 1.817995, 7.002583], [6.297135, -0.000375, 8.566149], [6.298027, 1.816894, 10.134128], [4.723638, 4.545166, 7.002427], [4.724058, 2.727415, 8.566956], [4.723922, 4.54476, 10.133046], [3.148742, 7.272175, 7.001079], [3.149498, 5.455059, 8.565357], [3.146393, 7.273122, 10.131961], [5.034002, 2.897297, 17.347675], [5.707106, 4.845475, 15.557914], [5.03324, 2.896231, 13.764754], [0.984705, 7.571972, 17.347892], [6.383614, 1.338774, 15.559224], [0.987366, 7.573799, 13.767424], [1.659287, 4.066127, 17.347753], [2.335515, 6.014711, 15.557945], [1.660347, 4.062624, 13.771689], [2.334319, 0.55924, 17.347689], [3.010258, 2.506495, 15.55928], [2.334635, 0.559752, 13.765785], [-1.714371, 5.23464, 17.347856], [-1.039072, 7.182466, 15.55788], [-1.715192, 5.237997, 13.769901], [8.407627, 1.728594, 17.347955], [-0.366102, 3.676183, 15.558253], [8.4035, 1.728375, 13.767416], [4.358824, 6.403237, 17.347685], [0.309811, 0.169487, 15.557378], [4.359958, 6.402286, 13.765337]]}}, "run_times": ["r²SCAN+rVV10 relaxation of a free sheet in VASP, on 10×10 k-points (3 atoms): 214 s on 16 vCPUs (AMD EPYC).", "r²SCAN and HSE06 bands of a free sheet in VASP, on 18×18 k-points, 2 runs (3 atoms): 207 to 364 s each on 16 vCPUs (AMD EPYC).", "r²SCAN bands of a free sheet with spin–orbit coupling in VASP, on 36×36 k-points, 2 runs (3 atoms): 238 to 452 s each on 16 vCPUs (AMD EPYC).", "r²SCAN+rVV10 relaxation of a free sheet in VASP, on 9×9 k-points (3 atoms): 290 s on 16 vCPUs (Intel Xeon).", "r²SCAN+rVV10 search for the stack's spacing in VASP, on 3×3 k-points (48 atoms): 2,073 s on 16 vCPUs (AMD EPYC).", "r²SCAN+rVV10 relaxation of the stack in VASP, on 3×3 k-points (48 atoms): 1,944 s on 16 vCPUs (AMD EPYC).", "r²SCAN+rVV10 energy and dipole of the stack in VASP, on 3×3 k-points (48 atoms): 1,116 s on 16 vCPUs (AMD EPYC).", "r²SCAN+rVV10 energy and dipole of the stack's lower sheet in VASP, on 3×3 k-points (27 atoms): 528 s on 16 vCPUs (AMD EPYC).", "r²SCAN+rVV10 energy and dipole of the stack's upper sheet in VASP, on 3×3 k-points (21 atoms): 437 s on 16 vCPUs (AMD EPYC)."]}